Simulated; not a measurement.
{"formula": "CaAu2", "space_group": "P6/mmm", "property": "orbital make-up of the electronic states", "method": {"name": "r²SCAN, with Löwdin's projections of the states", "program": "our DFT code", "known_error": "In our tests on 61 crystals, our DFT code and VASP agreed within 0.05 eV on a centre and 1 point on a share nine times in ten, but another choice of orbitals often changes a share by 10 to 60% of itself, and typically moves a centre by 0.1 eV, or by 0.3 for an early metal's d and 0.7 for a metal's p."}, "notes": ["Our DFT code projects the states on free atoms' orbitals, made orthogonal by Löwdin's method, and our own script averages over energy, so counts and shares are approximate.", "A shell's centre is the mean energy of the middle 80% of its filled states, over all its element's atoms, and its marks are the means around their 10% and 90% points. Its count includes its share of the bonds, so a formally empty shell has one too.", "Energies are from the Fermi level, and states are counted down to −12 eV. A shell may have gaps between its marks, so its centre is a mean and needn't be a level. Weight in a distant band can pull a mark far out, and the centre too.", "Densities of states are of both spins, and are converged to about 5%, except beside narrow peaks and in dips. Those at the Fermi level are averaged over about 0.1 eV, so beside a steep edge they take in its tail.", "The empty d shell of Ca is projected on for the shares, and not for the counts.", "The d shell of Ca is wide enough to take in part of the neighbours' states, so its weight at the Fermi level can be too high.", "These states are calculated without spin–orbit coupling, which would split Au 5d."], "caution": "Some of these results are doubtful; see the notes after them.", "structure": {"cell": {"a": 4.694, "c": 3.551}, "sites": [["Ca", "1a", 0, 0, 0], ["Au", "2d", "1/3", "2/3", 0.5]], "relaxed_in": "r²SCAN", "starting_structure": "a calculated one from the Alexandria database"}, "values": {"filled_shells": {"Au 5d": {"electrons_per_atom": 9.8, "centre_eV": -4.48, "lower_mark_eV": -5.9, "upper_mark_eV": -3.0}}, "states_at_the_fermi_level_per_eV_per_atom": 0.31, "mean_states_per_eV_per_atom_in_ranges_from_the_fermi_level": {"−1.5 to 0 eV": 0.26, "−0.3 to 0 eV": 0.26, "0 to 0.3 eV": 0.35, "0 to 1.5 eV": 0.49}, "shares_at_the_fermi_level_percent": {"Ca 3d": 27, "Au 5d": 10, "the rest": 62}, "states_at_the_fermi_level_per_eV_per_atom_of_its_element": {"Ca 3d": 0.26, "Au 5d": 0.048}}, "ground_state": {"method": "r²SCAN", "program": "our DFT code", "energy_above_hull_meV_per_atom": 17, "magnetic_order": "none"}, "notes_on_the_results": {"notes": ["Within 1.5 eV of the Fermi level the density of states, per eV and atom and averaged over about 0.1 eV, is highest (0.64) at +0.55 eV. Within 1.5 eV of the Fermi level it is lowest (0.24) at −1.00 eV.", "The rest of the states lies in shells that aren't named, such as most elements' outer s, or in no orbital, as between the atoms. At the Fermi level it is so large that the named shells are a poor description. Most metals' empty p shells aren't projected on, so their neighbours' counts and shares take in part of that weight.", "The remaining notes are on the crystal's structure and ground state.", "The crystal lies 17 meV per atom above another structure of this formula, a measured one (COD 1510368) in space group Imma."]}, "run_times": {"this_property": ["Our DFT code, r²SCAN single point with density of states, 2 runs (3 atoms, 810 k-points, 4,864-point k-mesh for the density of states): 26 s each on 4 vCPUs (Intel Xeon).", "Of these, the runs added for the analysis of the shells (methods run: r²SCAN) used 1.7 vCPU-minutes.", "Of these, the runs added for the analysis of the Fermi level (methods run: r²SCAN) used 1.7 vCPU-minutes.", "A calculation may also rest on runs that weren't added for it."]}}